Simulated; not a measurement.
{"formula": "Ra2VSi2O8", "space_group": "P4bm", "property": "altermagnetism and spin splitting", "method": {"name": "r²SCAN+U (U = 1 eV on V)", "program": "dft", "known_error": "Its classing of a given order agreed with a second analysis for all 137 antiferromagnets in our tests, and r²SCAN overstated the largest splitting by 40% in the one metal that we set against photoemission (Yang et al., arXiv:2405.12575)."}, "notes": ["These values belong to the calculated collinear order, which may well not be the real one, and another order would have others.", "The splittings leave out spin–orbit coupling, and are between each band and the same band of the other spin at its k-point. A mean splitting is over a mesh of 251 k-points that is skewed to keep off the planes where symmetry allows no splitting. Bands are paired in order of energy, which understates a splitting where they cross.", "The remaining notes are on the crystal's structure and ground state.", "Nearly all the compounds of Ra from which the hull is built are copies of like elements' compounds, so a missing competing phase is likelier than usual.", "r²SCAN+U can choose the wrong magnetic order, or give one to a crystal that really has none.", "A U can give moments to a compound with one d electron that really has none, as it does the metal SrVO₃, and VO₂, whose ions really pair."], "caution": "The crystal's structure or ground state is in some doubt; see the notes after the results.", "structure": {"cell": {"a": 8.566, "c": 5.381}, "sites": [["Ra", "4c", 0.1719, 0.6719, 0], ["V", "2a", 0, 0, 0.466], ["Si", "4c", 0.3709, 0.8709, 0.4819], ["O", "2a", 0, 0, 0.7684], ["O", "2b", 0.5, 0, 0.3735], ["O", "4c", 0.372, 0.872, 0.7781], ["O", "8d", 0.0766, 0.2062, 0.3555]], "relaxed_in": "r²SCAN+U (U = 1 eV on V)", "starting_structure": "a guess, made by putting other elements into another crystal's structure, with its cell estimated from like compounds, by learned potentials and a fit to DFT's volumes"}, "values": {"is_altermagnet": true, "largest_spin_moment_within_a_sphere_μB": 0.72, "wave_type": "g", "mean_splitting_in_the_top_1_eV_of_filled_states_eV": 0.0, "mean_splitting_in_the_bottom_1_eV_of_empty_states_eV": 0.003, "largest_splitting_in_those_filled_states_eV": 0.0, "is_clearly_below_other_sorts_of_order": false, "best_other_order_less_best_altermagnet_meV_per_magnetic_atom": 0.0}, "ground_state": {"method": "r²SCAN+U", "program": "dft", "energy_above_hull_meV_per_atom": 0, "magnetic_order": "antiferromagnetic", "kind_of_order_is_decided_in_this_method": false}, "notes_on_the_results": {"notes": ["In the calculated order, spins are parallel out to 5.38 Å, and opposed in all of the V–V pairs at 6.06 Å and in all at 8.10 Å. The real crystal's pattern can be another.", "It is an altermagnet, of g-wave type. No translation or inversion takes one spin's atoms to the other's, but a mirror does. So the two spins' bands are split, with a sign that changes across four surfaces through Γ. Of the orders that were searched, the best that isn't an altermagnet lies within 0.5 meV per V of it, which is too close to rank. That compares the best order of each sort on the structure and k-points of the search's rougher runs, and so leaves out what each gains by relaxing. An order that alternates from cell to cell is no altermagnet. For each of the 5 distinct ways to double the cell, the one that is most like this order was also run, with no atom moved from this order's own relaxed structure. The lowest of those, which alternates across the (001) planes, lies within 0.5 meV per V of it, which is too close to rank. The energy that is given for the best other order counts the lowest of the doubled cells too.", "The remaining notes are on the crystal's structure and ground state.", "The magnetic order is undecided, since the lowest states are too close to rank with confidence.", "The gap depends on the order: in r²SCAN+U and on the same k-points, another state, with a net moment of 1.0 μB per formula unit, has a gap that is 0.11 eV narrower."]}, "run_times": {"this_property": ["r²SCAN+U single point with band energies (26 atoms, 90 k-points, bands at 125 k-points, spin-polarised): 3.0 min on 16 vCPUs (Intel Xeon).", "r²SCAN+U single point, 6 runs (spin-polarised): from 44 s (26 atoms, 64 k-points) to 2.6 min (52 atoms, 32 k-points) on 16 vCPUs (Intel Xeon), summing to 12 min.", "Together these used 4.0 vCPU-hours."]}}